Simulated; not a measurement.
{"film": "W", "face": "W(110)", "precursor": "WOF4", "co_reactants": ["NH3", "H2"], "about": "A calculated cycle of thermal atomic layer deposition (ALD), in growth on one face of the film itself, so it says nothing of nucleation on another material. Its values are calculated, and use a measurement only where they say so. The precursor and the process may never have been tried, and volatility wasn't calculated. * marks an adsorbed species, (g) a gas and (s) a solid. Formulas show which atoms are joined, and no multiple bonds.", "caveat": "In rev-vdW-DF2's tests of this slab with Cl, CO and an adatom, a finer k-mesh than the energies' moved an energy of adsorption by up to 0.04 eV (2.1%), a wider cell (where the site was the same) by 0.010 eV (0.5%), and more held layers by 0.02 eV (0.8%), where the percentages are of those energies' mean size.", "series": ["Thermal ALD on W(110) with NH3 and then H2, in which the metal's precursor changes", "Thermal ALD on W(110) from WOF4, in which the co-reactant changes", "Thermal ALD from WOF4 and NH3 and then H2, in which the film or its face changes"], "conditions": "WOF4 at 10 Pa for 2 s, then NH3 at 100 Pa for 10 s, then H2 at 100 Pa for 10 s, each followed by 5 s in vacuum.", "method": {"slab": "The slab was cut from the crystal at rev-vdW-DF2's lattice (a = 3.172 Å), and is 6.7 Å thick, with its lowest 50% of atoms held.", "dft": "Plane-wave PAW DFT in our DFT code. Each adsorbed fragment and each step was calculated alone on a slab about 11 to 14 Å wide. Learned potentials proposed poses and paths, and rev-vdW-DF2 gave the structures and the adsorbates' harmonic vibrations. r²SCAN+rVV10, optB88-vdW and RPBE are single points on those. optB88-vdW is close kin to rev-vdW-DF2, so their agreement shows little. RPBE has no dispersion, and can leave a molecule unbound on those structures, which acts as a false barrier to its landing, so its kinetics means little for bulky precursors.", "network": "The steps were listed by rule: the loss of each ligand, the scissions of small fragments, chosen transfers of H and of ligands, and the ways to volatile products. A step outside that list may be faster. A metal complex or silane that any of our cycles doses is taken only in the pose in which it lands, even where a step makes it on the face. Some have a form that is lower by 0.2 to about 2 eV, so such a step can be far too slow.", "rates": "Harmonic transition-state theory, on the adsorbates' own modes less a saddle's lowest, with those under 50 cm⁻¹ raised to that, and ideal gases with their full entropy. There's no tunnelling, and equivalent paths count once. Diffusion and a molecule's landing in its adsorbed state are assumed to have no barrier. An atom joins or leaves a solid, with no barrier, as a bare adatom. On a flat face a lone one usually lies well above the solid, so the last ligand may leave more easily at a real step or island. A metal atom can also do so with one of the face's O, as at a kink, and in a further run with one halogen. Either can give etching, which may or may not be real. Where DFT's layers of a compound film's own elements, or of Al or Zn, gather into islands, atoms also pass straight between those and the solids, which can speed etching as well as growth, though a step's values are a lone adatom's. Other atoms first have to leave theirs.", "simulation": "Our own mean-field rate equations, with 15 sites a nm² and nothing fitted to measurements, ran from the clean face for up to 100 cycles. Residues can go on building up for thousands, so even a growth that isn't marked as still changing may later fall, or stop. By-products never return, one with a metal, Si or B but no C or H leaves no faster than its vapour pressure in that functional allows (where it isn't also a reactant, and the calculated solids and 100 Pa of O2 can make it up; RPBE's is often many powers of ten above the others', and can give false etching), and the face keeps its structure. In a cycle, residues stay on top and block the face, and a solid that their chemical potentials favour is only noted. The precursor was also run by itself, on the steps that all its cycles on this face share, and once more with its metal's carbides, nitrides, oxides and phosphides free to grow and one atomic layer of the film within reach. Any carbon of its own can also become graphite, with no barrier, in a third such run, and in no other. In those three its own O, and its N except on a nitride, are crowded as its other fragments are. No other solid has a surface of its own, so the model can miss the growth of an oxide that ends a real window. The cycles ended sooner only where they repeated exactly, or were very slow to integrate. Any others are marked as still changing if their deposit varied by over 5% plus 0.005 atoms a nm² in the last 30, unless they swing. A swing's mean can depend on the time steps. Bare foreign adatoms that are under 1e-20 a site name no solid, unless the face also holds islands of them, or bare carbon chains.", "crowding": "A fragment's binding weakens as in DFT's layers of it, or of one with the same two or more atoms other than H, and steeply beyond the densest, which a small cell can make too sharp for a large ligand. Any other, and NH3, is raised by the layer's spreading pressure times its van der Waals footprint, and if it's volatile by at most its binding. Any attraction in DFT's layers is left out, unless single atoms gather into islands. A gas with a calculated vapour pressure counts as volatile above 1e-4 Pa, a sharp switch that can itself start or stop the growth. Only this cycle's own layers lend their curves, so another cycle on this face may crowd the same fragment differently. A molecule that may lie on top of the layer takes almost no room, so one that evaporates slowly can pile up past a layer. A metal complex's saddle is raised as its reactants are, and any other by the mean of its two sides. There are no hydrogen bonds between unlike species, so NH3 and H2O are hindered too much. In 5678 of our rev-vdW-DF2 calculations of a fragment or a saddle in a layer of another, made after this rule was chosen, the mean rise was 0.52 eV, and 0.80 eV by this rule, whose mean error was 0.50 eV (77% of the rises' mean size). 40% of those layers were of O, CO, Cl or F, and 75% on pure metals. A full layer can jam, since a step's products need their whole size in it, which can give a false lack of growth. Growth can be very sensitive to those sizes: making one residue 7% smaller cut one cycle's a hundredfold, and giving fragments that differ only in H their own sizes, in place of one, moved some onsets by over 200 K, in several functionals alike. The model also assumes that H crowds only H, that bare metal atoms crowd only each other, that a co-reactant's own O, N, halogen, Si, B, Al or Zn species crowd only each other (but for O beside a halide or oxide precursor), and that all the rest crowd each other. In DFT's layers those groups do crowd each other. The assumption stands in for a real layer's defects and for reactions on top of it, so the groups' amounts can add up to more than a real face holds. One further run has a single group."}, "checks_against_measurements": ["This model missed our pass mark against published processes (70% of each outcome right, and temperatures within 50 K, better than guessing their median and 75% in order). So did an earlier version, whose cases guided its changes. It ran at its own doses, on flat faces, and is fitted to no case, but wasn't built blind to any. Growth counted, self-limited or not, at any temperature that the paper tried, unless one foreign solid stayed favoured. The figures are rev-vdW-DF2's. Its new cases are too few for a pass. Of 6 processes that grew the metal, it grew it in 3, but all of those are just old cases with one more dose. In 6 that grew an oxide or a nitride, it grew no metal, but nothing else either. For 7 precursors, its temperatures of decomposition were a mean 219 K from the published ones (42% of the absolute temperature; +162 K with its sign), or 120 K (23%; +40 K) if their carbon can become graphite, against 85 K for guessing their median. Many of the published ones are only upper bounds, and one is disputed. On the old cases, which are no test of the changes, it grew the metal in 19 of the 24 that did (RPBE in 4, and rev-vdW-DF2 in 2 if every adsorbate crowds every other), and wrongly in 3 of the 11 that didn't. It was off by 78 K (16%; +58 K) in 18 lowest reported temperatures of growth, against 47 K for guessing, and by 267 K (50%; +255 K) in 8 of decomposition, or 126 K (24%; +37 K) with graphite, against 86 K. Temperatures outside 50 to 650 °C count as those ends, and without graphite 9 of the 15 precursors didn't decompose below 650 °C. Most of the processes that grew the metal burn the ligands of Ru, Rh or Ir, and none confirms the model's growth from a chloride, or of a silicide or an aluminide.", "The model also missed our pass mark on published processes for Co, Cu, Ni, Pt, W and four nitrides, with no silicide or aluminide among them. They were listed beforehand, but the model was then changed after runs on closely related cycles, and a few weren't calculated. In rev-vdW-DF2 it grew the metal in 13 of 15 that did (7 if every adsorbate crowds every other, and 4 in RPBE), though two of those were only a Cu precursor's own decomposition. The count stayed at 13 until more of nitrogen's steps were added, which made it 14, but that came after these results had been seen, so the gain is no test. It grew the metal in just 2 of 12 more that had been set aside as poorer tests. It grew a conducting nitride in 2 of 10 that did, and only from 450 °C. Of 28 that gave an oxide, another nitride or nothing, it wrongly grew the conductor in 11 (4 with that crowding), and nothing in 14. With O₂ or O₃ as the only co-reactant, all 12 processes of Co, Cu, Ni and W really gave oxides, but it gave the metal in 7. It was off by a mean 122 K (23% of the absolute temperature; +89 K with its sign) in 11 lowest reported temperatures of growth, most of all on the nitrides, against 79 K for guessing their median. In 11 temperatures of decomposition, many only bounds and none on Cu or Ni, it was off by 264 K (51%; +264 K), or 135 K (26%; +84 K) with graphite, against 66 K. Those figures count as 650 °C the 2 that didn't grow below that, and the 7 that didn't decompose (1 with graphite).", "Against the tabulated enthalpies of 26 whole reactions of 12 precursors (halides, carbonyls and RuO₄), for each molecule of precursor, the mean absolute error was 1.57 eV (47% of the mean size) in rev-vdW-DF2, 1.59 (47%) in r²SCAN+rVV10, 1.94 (57%) in optB88-vdW and 1.76 (52%) in RPBE. Every one was too far uphill in every method, so the methods' spread doesn't show this error. VASP repeated three of them in all but RPBE, and was a further 0.05 to 0.36 eV uphill (2% to 13% of the error). In rev-vdW-DF2, 93 differences between them of over 0.3 eV (5.1 on average) were 15% off, and 95% had the right sign. So rev-vdW-DF2 missed our pass mark (0.5 eV and 15%). For 3 that burn two precursors' ligands, the mean absolute error was 5.53 eV (8.9% of the mean size) in rev-vdW-DF2, 4.46 (7.1%) in r²SCAN+rVV10, 5.67 (9.1%) in optB88-vdW and 4.88 (7.8%) in RPBE. So rev-vdW-DF2 missed our pass mark (the same).", "Against 15 barriers of small molecules on Ru, Rh, Ir and NiAl, derived from measurements (three are those of functionals that match molecular beams, one of them RPBE), the mean absolute error was 0.41 eV (46% of the mean size) in rev-vdW-DF2, 0.50 (55%) in r²SCAN+rVV10, 0.35 (39%) in optB88-vdW and 0.16 (18%) in RPBE. On average rev-vdW-DF2 put the 7 from the gas 0.56 eV (77%) too low, the 5 splittings on the surface 0.29 eV (31%) too low and the 3 recombinations 0.28 eV (22%) too high. In rev-vdW-DF2, 29 differences between them of over 0.2 eV (0.87 on average) were 58% off, and 86% had the right sign. So rev-vdW-DF2 missed our pass mark (0.2 eV and 25%, with differences under 50% off and 85% right in sign). RPBE met it. Trends between faces are barely tested. No measured case had a halogen, a precursor or a large ligand, or was on Mo or a silicide.", "Against 9 binding energies of H, O and small molecules on Ru, Rh and Ir, derived from measurements, the mean absolute error was 0.33 eV (29% of the mean size) in rev-vdW-DF2, 0.49 (43%) in r²SCAN+rVV10, 0.33 (29%) in optB88-vdW and 0.29 (25%) in RPBE. In rev-vdW-DF2, all of them were too strong. RPBE's error is mostly that of NH₃ and two alkanes, which it binds too weakly or not at all. In rev-vdW-DF2, 7 differences between them of over 0.2 eV (0.61 on average) were 25% off, and 100% had the right sign. So rev-vdW-DF2 missed our pass mark (0.2 eV and 25%, with differences under 50% off and 85% right in sign). Trends between faces are barely tested. No measured case had a halogen, a precursor or a large ligand, or was on Mo or a compound."], "this_network": {"fragments": 38, "steps": {"with a saddle": 61, "with an estimated top": 2, "dropped, since a fragment of theirs falls apart by itself": 1}, "layers": 9}, "how_steps_are_given": "Each functional's list is the reaction energy and the barrier (electronic, in eV), and log10 of the rate constant per second at 200, 300 and 400 °C. All are for the bare face, and count from reactants that lie apart, so crowding changes them. A rate is the constant times each reactant's coverage, and a landing's is for one site at its dose's pressure. The bonds and the prefactor are rev-vdW-DF2's, and the prefactor goes with the electronic barrier at 300 °C. The lists of fastest steps rank only scissions, chosen transfers and desorption, and not additions or most other reverse steps, which may be faster.", "cycle": {"simulation": "rev-vdW-DF2's at 400 °C", "outcome": "no growth of W", "route": "A closed route for one unit of film, which doesn't run at any useful rate. It's pieced together from the commonest steps in any of that simulation's cycles, with a preference for taking up a co-reactant and for ordinary by-products.", "net": {"reaction": "WOF4(g) + H2(g) + 4/3 NH3(g) → W(s) + 2/3 N2(g) + H2O(g) + 4 HF(g)", "electronic energy, and free energy at 200, 300 and 400 °C with each gas at 1 bar, in eV": {"rev-vdW-DF2": [3.2, 1.65, 1.32, 1.0], "r²SCAN+rVV10": [3.41, 1.86, 1.53, 1.2], "optB88-vdW": [3.54, 1.99, 1.66, 1.33], "RPBE": [3.15, 1.6, 1.27, 0.94]}, "agreement": "The functionals agree on the sign at 300 °C, where they differ by up to 0.39 eV, or 27% of its mean size.", "by_other_methods": {"about": "Enthalpy at 298 K, partly from measurement. The gases and the solid's free atoms are in each method, in Gaussians, with rev-vdW-DF2's vibrations. The atoms condense by their elements' measured enthalpies of sublimation (CRC Handbook, 2000), and a compound forms from its elements in rev-vdW-DF2. It has no spin–orbit coupling, whose lowering of a heavy atom would put deposition further downhill. No rate or simulation uses it. Against the tabulated enthalpies of 12 reductions of gaseous halides and oxides by H₂, the mean absolute error was 0.46 eV (20% of the mean size) in ωB97M-V, 0.55 (23%) in ωB97M(2) and 0.35 (15%) in CCSD(T). So ωB97M-V missed our pass mark (0.5 eV and 15%). On the 26 reactions by which the slabs' methods were checked, the mean absolute error was 0.72 eV (21% of the mean size) in ωB97M-V, 0.85 (25%) in ωB97M(2) and 0.32 (9.4%) in CCSD(T). On the 3 that burn ligands, the mean absolute error was 1.68 eV (2.7% of the mean size) in ωB97M-V, 1.68 (2.7%) in ωB97M(2) and 0.32 (2.1%) in CCSD(T) (on the 1 that gave a value). No scored case had Rh or Ir.", "enthalpy_at_25_°C_eV": {"CCSD(T)": 2.11, "ωB97M-V": 1.99, "ωB97M(2)": 2.55}}}, "doses": [{"dose": "WOF4", "sum": "WOF4(g) → W(s) + 4 F* + O*", "steps": [{"step": "WOF4(g) → WOF4*", "rev-vdW-DF2": [-2.87, 0.0, 3.7, 3.6, 3.6], "r²SCAN+rVV10": [-3.4, 0.0, 3.7, 3.6, 3.6], "optB88-vdW": [-2.9, 0.0, 3.7, 3.6, 3.6], "RPBE": [-1.44, 0.0, 3.7, 3.6, 3.6]}, {"step": "WOF4* → WOF3* + F*", "rev-vdW-DF2": [-0.76, 0.15, 11.4, 11.7, 11.9], "r²SCAN+rVV10": [-0.8, 0.19, 11.0, 11.4, 11.6], "optB88-vdW": [-0.76, 0.14, 11.5, 11.7, 11.9], "RPBE": [-0.79, 0.07, 12.3, 12.4, 12.5], "bonds_at_the_saddle": "W–F 2.90 Å", "log10_prefactor": 13.0}, {"step": "WOF3* → WOF2* + F*", "rev-vdW-DF2": [0.15, 0.78, 4.7, 6.2, 7.2], "r²SCAN+rVV10": [0.18, 0.82, 4.3, 5.8, 6.9], "optB88-vdW": [0.15, 0.77, 4.8, 6.2, 7.2], "RPBE": [0.14, 0.76, 5.0, 6.4, 7.4], "bonds_at_the_saddle": "W–F 2.53 Å", "log10_prefactor": 13.0}, {"step": "WOF2* → WF2* + O*", "rev-vdW-DF2": [-0.64, 0.33, 9.1, 9.7, 10.2], "r²SCAN+rVV10": [-0.76, 0.27, 9.8, 10.3, 10.6], "optB88-vdW": [-0.6, 0.35, 8.9, 9.5, 10.0], "RPBE": [-0.41, 0.48, 7.5, 8.4, 9.0], "bonds_at_the_saddle": "W–O 2.62 Å", "log10_prefactor": 12.6}, {"step": "WF2* → WF* + F*", "rev-vdW-DF2": [0.23, 0.71, 5.9, 7.2, 8.1], "r²SCAN+rVV10": [0.23, 0.79, 5.0, 6.5, 7.5], "optB88-vdW": [0.23, 0.71, 5.9, 7.2, 8.2], "RPBE": [0.08, 0.51, 8.1, 9.0, 9.7], "bonds_at_the_saddle": "W–F 2.59 Å", "log10_prefactor": 13.5}, {"step": "WF* → W* + F*", "rev-vdW-DF2": [0.62, 0.96, 2.4, 4.1, 5.4], "r²SCAN+rVV10": [0.65, 1.06, 1.3, 3.2, 4.6], "optB88-vdW": [0.61, 0.93, 2.6, 4.4, 5.6], "RPBE": [0.86, 1.13, 0.5, 2.6, 4.1], "bonds_at_the_saddle": "W–F 3.23 Å", "log10_prefactor": 12.5}, {"step": "W* → W(s)", "reaction_energy_eV": {"rev-vdW-DF2": -1.3, "r²SCAN+rVV10": -1.36, "optB88-vdW": -1.22, "RPBE": -1.2}}]}, {"dose": "NH3", "sum": "4/3 NH3(g) + 4 F* → 2/3 N2(g) + 4 HF(g)", "steps": [{"step": "NH3(g) → NH3*", "times": "4/3", "rev-vdW-DF2": [-1.21, 0.0, 5.3, 5.2, 5.2], "r²SCAN+rVV10": [-1.33, 0.0, 5.3, 5.2, 5.2], "optB88-vdW": [-1.2, 0.0, 5.3, 5.2, 5.2], "RPBE": [-0.76, 0.0, 5.3, 5.2, 5.2]}, {"step": "NH3* + N* → NH2* + NH*", "times": "4/3", "rev-vdW-DF2": [-0.66, 0.54, 7.7, 8.4, 8.9], "r²SCAN+rVV10": [-0.66, 0.58, 7.2, 8.0, 8.6], "optB88-vdW": [-0.64, 0.56, 7.4, 8.2, 8.7], "RPBE": [-0.48, 0.65, 6.5, 7.4, 8.1], "bonds_at_the_saddle": "N–H 1.23 Å, N–H 1.42 Å", "log10_prefactor": 13.1}, {"step": "NH2* → NH* + H*", "times": "4/3", "rev-vdW-DF2": [-0.98, 0.58, 9.0, 9.8, 10.3], "r²SCAN+rVV10": [-1.17, 0.51, 9.7, 10.3, 10.8], "optB88-vdW": [-0.92, 0.66, 8.1, 9.0, 9.7], "RPBE": [-0.89, 0.66, 8.2, 9.1, 9.7], "bonds_at_the_saddle": "N–H 1.23 Å", "log10_prefactor": 14.8}, {"step": "NH* → H* + N*", "times": "8/3", "rev-vdW-DF2": [-0.22, 1.24, 1.7, 3.7, 5.2], "r²SCAN+rVV10": [-0.34, 1.28, 1.3, 3.4, 4.9], "optB88-vdW": [-0.2, 1.29, 1.2, 3.3, 4.8], "RPBE": [-0.24, 1.24, 1.7, 3.7, 5.2], "bonds_at_the_saddle": "N–H 1.36 Å", "log10_prefactor": 14.7}, {"step": "F* + H* → HF*", "times": "4", "rev-vdW-DF2": [1.61, 1.69, -4.2, -1.1, 1.1], "r²SCAN+rVV10": [1.81, 1.89, -6.3, -2.8, -0.4], "optB88-vdW": [1.64, 1.74, -4.6, -1.5, 0.8], "RPBE": [1.44, 1.58, -3.0, -0.1, 2.0], "bonds_at_the_saddle": "F–H 1.15 Å", "log10_prefactor": 13.8}, {"step": "HF* → HF(g)", "times": "4", "rev-vdW-DF2": [0.31, 0.31, 11.0, 11.5, 11.8], "r²SCAN+rVV10": [0.41, 0.41, 9.9, 10.6, 11.1], "optB88-vdW": [0.31, 0.31, 11.0, 11.5, 11.8], "RPBE": [0.04, 0.04, 13.0, 13.1, 13.1], "log10_prefactor": 14.2}, {"step": "2 N* → N2*", "times": "2/3", "rev-vdW-DF2": [2.17, 2.52, -13.3, -8.6, -5.3], "r²SCAN+rVV10": [2.31, 2.74, -15.6, -10.6, -7.0], "optB88-vdW": [2.24, 2.54, -13.4, -8.8, -5.5], "RPBE": [2.15, 2.49, -12.9, -8.3, -5.1], "bonds_at_the_saddle": "N–N 1.79 Å", "log10_prefactor": 13.5}, {"step": "N2* → N2(g)", "times": "2/3", "rev-vdW-DF2": [1.7, 1.7, -1.6, 1.5, 3.6], "r²SCAN+rVV10": [2.02, 2.02, -5.1, -1.4, 1.2], "optB88-vdW": [1.55, 1.55, 0.0, 2.8, 4.8], "RPBE": [0.9, 0.9, 6.9, 8.5, 9.7], "log10_prefactor": 16.4}]}, {"dose": "H2", "sum": "H2(g) + O* → H2O(g)", "steps": [{"step": "H2(g) → H2*", "rev-vdW-DF2": [-0.43, 0.0, 5.8, 5.7, 5.7], "r²SCAN+rVV10": [-0.58, 0.0, 5.8, 5.7, 5.7], "optB88-vdW": [-0.37, 0.0, 5.8, 5.7, 5.7], "RPBE": [-0.25, 0.0, 5.8, 5.7, 5.7]}, {"step": "H2* + O* → OH* + H*", "rev-vdW-DF2": [0.26, 1.04, 2.1, 3.9, 5.2], "r²SCAN+rVV10": [0.2, 1.09, 1.5, 3.5, 4.8], "optB88-vdW": [0.27, 1.05, 1.9, 3.8, 5.1], "RPBE": [0.28, 1.07, 1.7, 3.6, 4.9], "bonds_at_the_saddle": "H–H 1.17 Å, H–O 1.13 Å", "log10_prefactor": 13.0}, {"step": "2 OH* → H2O* + O*", "rev-vdW-DF2": [0.03, 0.4, 9.6, 10.2, 10.6], "r²SCAN+rVV10": [0.12, 0.45, 9.1, 9.7, 10.2], "optB88-vdW": [0.03, 0.43, 9.3, 10.0, 10.4], "RPBE": [-0.22, 0.36, 10.1, 10.6, 10.9], "bonds_at_the_saddle": "O–H 1.19 Å, H–O 1.23 Å", "log10_prefactor": 13.7}, {"step": "H2O* → H2O(g)", "rev-vdW-DF2": [0.72, 0.72, 8.2, 9.3, 10.1], "r²SCAN+rVV10": [0.86, 0.86, 6.7, 8.2, 9.1], "optB88-vdW": [0.72, 0.72, 8.2, 9.4, 10.1], "RPBE": [0.33, 0.33, 12.4, 12.8, 13.1], "log10_prefactor": 15.7}, {"step": "H* + O* → OH*", "rev-vdW-DF2": [1.28, 1.82, -5.5, -2.1, 0.2], "r²SCAN+rVV10": [1.41, 1.96, -6.9, -3.3, -0.8], "optB88-vdW": [1.27, 1.85, -5.8, -2.4, 0.0], "RPBE": [1.29, 1.79, -5.1, -1.8, 0.5], "bonds_at_the_saddle": "O–H 1.16 Å", "log10_prefactor": 13.9}]}]}, "competing_reactions": {"fastest_steps_of_each_reactant_and_ligand": {"WOF4*": [{"step": "WOF4* → WOF3* + F*", "values": "as above"}, {"step": "WOF4* → WF4* + O*", "rev-vdW-DF2": [-0.96, 0.14, 11.0, 11.2, 11.4], "r²SCAN+rVV10": [-1.1, 0.08, 11.6, 11.7, 11.8], "optB88-vdW": [-0.94, 0.15, 10.8, 11.1, 11.3], "RPBE": [-0.91, 0.2, 10.4, 10.7, 11.0], "bonds_at_the_saddle": "W–O 2.47 Å", "log10_prefactor": 12.5}, {"step": "WOF4* + H* → WOF3* + HF*", "note": "Its top is the highest of several saddles.", "rev-vdW-DF2": [0.85, -7.9, -4.2, -1.6], "r²SCAN+rVV10": [1.02, 2.15, -9.0, -5.0, -2.3], "optB88-vdW": [0.88, 2.11, -8.6, -4.7, -2.0], "RPBE": [0.65, 2.21, -9.6, -5.6, -2.8], "bonds_at_the_saddle": "W–F 2.18 Å, F–H 1.16 Å", "log10_prefactor": 13.8}, {"step": "WOF4* → WOF4(g)", "rev-vdW-DF2": [2.87, 2.87, -12.5, -7.3, -3.7], "r²SCAN+rVV10": [3.4, 3.4, -18.1, -12.0, -7.7], "optB88-vdW": [2.9, 2.9, -12.8, -7.6, -3.9], "RPBE": [1.44, 1.44, 2.7, 5.2, 7.0], "log10_prefactor": 17.9}], "NH3*": [{"step": "NH3* + N* → NH2* + NH*", "values": "as above"}, {"step": "NH3* → NH2* + H*", "rev-vdW-DF2": [-0.87, 0.86, 4.8, 6.1, 7.0], "r²SCAN+rVV10": [-1.01, 0.85, 4.9, 6.1, 7.0], "optB88-vdW": [-0.84, 0.92, 4.1, 5.5, 6.5], "RPBE": [-0.72, 1.0, 3.3, 4.8, 5.9], "bonds_at_the_saddle": "N–H 1.33 Å", "log10_prefactor": 13.6}, {"step": "NH3* → NH3(g)", "rev-vdW-DF2": [1.21, 1.21, 3.5, 5.5, 6.9], "r²SCAN+rVV10": [1.33, 1.33, 2.2, 4.4, 6.0], "optB88-vdW": [1.2, 1.2, 3.6, 5.6, 7.0], "RPBE": [0.76, 0.76, 8.3, 9.5, 10.3], "log10_prefactor": 16.2}], "H2*": [{"step": "H2* → 2 H*", "rev-vdW-DF2": [-1.03, 0.04, 13.0, 13.1, 13.0], "r²SCAN+rVV10": [-1.21, 0.02, 13.0, 13.1, 13.1], "optB88-vdW": [-1.0, 0.06, 12.9, 12.9, 12.9], "RPBE": [-1.01, 0.05, 13.0, 13.0, 13.0], "bonds_at_the_saddle": "H–H 1.05 Å", "log10_prefactor": 13.4}, {"step": "H2* → H2(g)", "rev-vdW-DF2": [0.43, 0.43, 10.3, 11.0, 11.5], "r²SCAN+rVV10": [0.58, 0.58, 8.8, 9.7, 10.4], "optB88-vdW": [0.37, 0.37, 11.0, 11.5, 11.9], "RPBE": [0.25, 0.25, 12.2, 12.6, 12.8], "log10_prefactor": 14.8}, {"step": "H2* + F* → HF* + H*", "rev-vdW-DF2": [0.59, 0.84, 3.8, 5.3, 6.3], "r²SCAN+rVV10": [0.6, 0.93, 2.7, 4.4, 5.6], "optB88-vdW": [0.65, 0.86, 3.5, 5.1, 6.2], "RPBE": [0.43, 0.77, 4.5, 5.9, 6.8], "bonds_at_the_saddle": "H–H 1.17 Å, H–F 1.08 Å", "log10_prefactor": 12.7}]}, "the_precursor_alone": {"about": "One dose and purge of the precursor on the clean face at 400 °C, in rev-vdW-DF2's simulation.", "gases_given_off_less_taken_up_per_nm2": {"WOF4(g)": -49, "WF6(g)": 26, "WO2F2(g)": 18, "WF5(g)": 0.071}, "left_on_each_nm2": {"O*": 13, "F*": 0.09}, "doubt": "For its gases to leave at 400 °C, the model's crowding has to weaken their binding: WO2F2's by at least 1.2 eV. On a real face they may stay, or react in another way.", "one_of_its_routes": "WOF4(g) → 1/2 WF6(g) + 1/2 WO2F2(g)", "steps": [{"step": "WOF4(g) → WOF4*", "values": "as above"}, {"step": "WOF4* → WF4* + O*", "times": "1/2", "values": "as above"}, {"step": "WOF4* → WOF3* + F*", "times": "1/2", "values": "as above"}, {"step": "WOF3* → WOF2* + F*", "times": "1/2", "values": "as above"}, {"step": "WF4* + F* → WF5*", "times": "1/2", "rev-vdW-DF2": [0.54, 0.82, 2.9, 4.5, 5.5], "r²SCAN+rVV10": [0.55, 0.82, 2.9, 4.5, 5.5], "optB88-vdW": [0.55, 0.83, 2.9, 4.4, 5.5], "RPBE": [0.55, 0.9, 2.1, 3.8, 5.0], "bonds_at_the_saddle": "W–F 2.09 Å", "log10_prefactor": 11.7}, {"step": "WF5* + F* → WF6*", "times": "1/2", "rev-vdW-DF2": [1.99, 1.99, -7.1, -3.3, -0.6], "r²SCAN+rVV10": [2.14, 2.14, -8.7, -4.6, -1.7], "optB88-vdW": [1.86, 1.86, -5.7, -2.1, 0.4], "RPBE": [1.49, 1.49, -2.4, 0.1, 1.9], "bonds_at_the_saddle": "W–F 2.18 Å", "log10_prefactor": 14.2}, {"step": "WF6* → WF6(g)", "times": "1/2", "rev-vdW-DF2": [1.14, 1.14, 3.7, 5.6, 7.0], "r²SCAN+rVV10": [1.62, 1.62, -1.5, 1.4, 3.4], "optB88-vdW": [1.32, 1.32, 1.8, 4.1, 5.7], "RPBE": [0.17, 0.17, 13.0, 13.1, 13.1], "log10_prefactor": 15.7}, {"step": "WOF2* + O* → WO2F2*", "times": "1/2", "rev-vdW-DF2": [0.53, 0.8, 4.1, 5.6, 6.6], "r²SCAN+rVV10": [0.55, 0.81, 4.0, 5.5, 6.5], "optB88-vdW": [0.56, 0.8, 4.1, 5.6, 6.6], "RPBE": [0.66, 0.78, 4.3, 5.8, 6.8], "bonds_at_the_saddle": "W–O 2.71 Å", "log10_prefactor": 12.6}, {"step": "WO2F2* → WO2F2(g)", "times": "1/2", "rev-vdW-DF2": [3.74, 3.74, -21.5, -14.7, -9.9], "r²SCAN+rVV10": [4.34, 4.34, -27.9, -20.0, -14.4], "optB88-vdW": [3.7, 3.7, -21.0, -14.3, -9.6], "RPBE": [2.24, 2.24, -5.5, -1.5, 1.3], "log10_prefactor": 18.2}]}, "by_thermodynamics": {"about": "Each reactant's most favourable overall reaction by itself or with the film, whatever its rate, among the calculated solids and this network's gases, by rev-vdW-DF2's free energy at 300 °C.", "WOF4": "none", "NH3": {"reaction": "2 W(s) + NH3(g) → W2N(s) + 3/2 H2(g)", "electronic energy, and free energy at 200, 300 and 400 °C with each gas at 1 bar, in eV": {"rev-vdW-DF2": [0.04, -0.4, -0.43, -0.46], "r²SCAN+rVV10": [0.22, -0.22, -0.25, -0.29], "optB88-vdW": [-0.04, -0.48, -0.51, -0.54], "RPBE": [0.71, 0.27, 0.24, 0.21]}, "agreement": "The functionals disagree on the sign at 300 °C, where they differ by up to 0.75 eV, or 210% of its mean size."}, "H2": "none"}, "decomposition_in_the_gas": {"method": "Single points in Gaussian bases in our DFT code, on PBE0-D3(BJ) structures, for the single steps that a search with the learned potential OrbMol-v2 found likeliest. Saddles have transition-state theory's rates, and bonds that break without one a ceiling, from rejoining at every collision. The rates are for 10 Pa of the vapour in 100 Pa of N2, and are forward ones alone, so less is lost where the products rejoin. Surfaces, chains and routes of several steps aren't counted, and can be far faster. Against 5 measured rates of silanes' and aluminium alkyls' eliminations at high pressure, the rates were off by a mean factor of 18.1 in ωB97M-V, 19.8 in PBE0-D3(BJ) and 86.0 in r²SCAN-D4. As free-energy barriers, in ωB97M-V, 8 differences between them of over 0.2 eV (0.68 on average) were 29% off, and 100% had the right sign. So ωB97M-V missed our pass mark (tenfold, with differences under 50% off and 85% right in sign). No transition metal's rate was checked, nor the slowing at low pressure. These rates aren't in the simulation.", "WOF4": {"fastest_at_400_°C": "WOF4 → WOF3 + F", "log10 of a ceiling on the calculated channels' forward rate per second at 200, 300 and 400 °C": {"ωB97M-V": [-39.7, -29.6, -22.5], "PBE0-D3(BJ)": [-39.5, -29.4, -22.4], "r²SCAN-D4": [-42.5, -31.9, -24.5], "ωB97M(2)": [-40.7, -30.4, -23.2], "CCSD(T)": [-40.8, -30.5, -23.3]}}, "NH3": {"fastest_at_400_°C": "NH3 → NH2 + H", "log10 of a ceiling on the calculated channels' forward rate per second at 200, 300 and 400 °C": {"ωB97M-V": [-38.2, -29.6, -23.6], "PBE0-D3(BJ)": [-36.8, -28.6, -22.7], "r²SCAN-D4": [-36.3, -28.1, -22.3], "ωB97M(2)": [-38.4, -29.8, -23.8], "CCSD(T)": [-37.9, -29.4, -23.5]}}, "H2": {"fastest_at_400_°C": "H2 → 2 H", "log10 of a ceiling on the calculated channels' forward rate per second at 200, 300 and 400 °C": {"ωB97M-V": [-39.8, -31.6, -25.8], "PBE0-D3(BJ)": [-38.0, -30.1, -24.5], "r²SCAN-D4": [-39.4, -31.3, -25.6], "ωB97M(2)": [-39.8, -31.6, -25.8], "CCSD(T)": [-40.2, -31.9, -26.1]}}}}, "simulated_growth": {"about": "Simulated every 25 °C. Growth is the metal's atoms a nm² in the last cycle, and counts from 0.15. It's unlimited, as in chemical vapour deposition, if it's over 30 or if a dose of the precursor by itself still deposits over a quarter as much after 200 to 1,900 s of it, on the shared steps, which lack any traps or routes that this cycle's add. That deposit may then still be changing, by tenfold or more. What one reactant deposits otherwise is named at about that share, and etching is a net loss of the metal. Such rates assume an endless supply of gas. Self-limited growth needn't be saturated, since the cycle may clear the residues that stop a reactant by itself. A window is where growth is self-limited, the metal's share of the deposit is within 9 at.% of the film's, the precursor doesn't go on depositing with its residues, and no foreign solid is named. One is named only if it's favoured at the end of every dose (in unlimited growth, of the precursor's), among the elements and the incomplete set of compounds, nearly all binary, that were calculated. The face also has to hold over one atom a nm² of each of its foreign elements, even if only in whole ligands, so a solid may be favoured within a window too. Of several, the one that gains most for each of its atoms is named, though another may be more stable. All four functionals put every checked deposition from a halide, a carbonyl or RuO4 too far uphill, by about half of its enthalpy's mean size, so a lack of growth, or etching, may be false even where they agree.", "doubt": "WO2F2 leaves as fast as its vapour pressure in the model allows at 200 to 250 °C in r²SCAN+rVV10; 175 to 200 °C in optB88-vdW. That rate is an upper bound, and the pressure can be several powers of ten off, so any etching, onset or end of growth there is unsure. Up to 400 °C the film is etched as WO2F2 in only some functionals (400 °C in RPBE), so that may be their error. Near or below the simulated amounts of NH*, N* and O*, DFT's layers rebuild the face or react, so their saturation is unsure, and a real face may go on reacting.", "rev-vdW-DF2": {"outcomes": {"50 to 75 °C": "no growth of W", "100 to 175 °C": "no growth of W, with solid W2N favoured", "200 to 625 °C": "no growth of W", "650 °C": "etching"}, "°C": [100, 150, 200, 250, 300, 350, 400], "W in a cycle": [0, 0.01, 0, 0, 0, 0.0063, 0.0092], "W from the precursor alone": [0, 0.013, 0.026, 0, 0, 0, 0], "at_400_°C_where_the_cycles_give_no_growth": {"left_on_each_nm2": {"O*": 13, "N*": 7.8}}}, "r²SCAN+rVV10": {"outcomes": {"50 to 100 °C": "no growth of W", "125 to 200 °C": "no growth of W, with solid W2N favoured", "225 to 650 °C": "no growth of W"}, "°C": [100, 150, 200, 250, 300, 350, 400], "W in a cycle": [0, 0.0065, 0, 0, 0, 0, 0], "W from the precursor alone": [0, 0, 0.024, 0.0093, 0, 0, 0], "at_400_°C_where_the_cycles_give_no_growth": {"left_on_each_nm2": {"O*": 14, "N*": 8.8}, "most_limiting_step": "WF5* + F* → WF6*, in the dose and purge of WOF4. Its barrier on the bare face is 2.14 eV. Made ten times faster both ways, it raises the growth a few cycles later from 1.2e-05 to 6.9e-05, the most of 30 tried that pile up no residue. Over the last 20 of 200 more cycles the mean growth is 0.00012 with that haste, and 1.2e-05 without."}}, "optB88-vdW": {"outcomes": {"50 to 75 °C": "no growth of W", "100 to 225 °C": "no growth of W, with solid W2N favoured", "250 to 600 °C": "no growth of W", "625 to 650 °C": "etching"}, "°C": [100, 150, 200, 250, 300, 350, 400], "W in a cycle": [0, 0.011, 0, 0, 0, 0.0084, 0.011], "W from the precursor alone": [0, 0.0091, 0.025, 0, 0, 0, 0], "at_400_°C_where_the_cycles_give_no_growth": {"left_on_each_nm2": {"O*": 13, "N*": 7.8}}}, "RPBE": {"outcomes": {"50 to 375 °C": "no growth of W", "400 to 650 °C": "etching"}, "°C": [100, 150, 200, 250, 300, 350, 400], "W in a cycle": [0, 0, 0, 0.012, 0.049, -0.011, -0.22], "W from the precursor alone": [0, 0.025, 0.019, 0, 0, -0.017, -0.23], "at_375_°C_where_the_cycles_give_no_growth": {"left_on_each_nm2": {"O*": 9.6, "N*": 7.5}}}, "rev-vdW-DF2, if every adsorbate crowds every other": {"50 to 150 °C": "no growth of W", "175 to 275 °C": "no growth of W, with solid W2N favoured", "300 to 625 °C": "no growth of W", "650 °C": "etching"}, "rev-vdW-DF2, if a metal atom can join or leave the film with one halogen, as at a kink": {"50 to 75 °C": "no growth of W", "100 to 175 °C": "no growth of W, with solid W2N favoured", "200 to 575 °C": "no growth of W", "600 to 650 °C": "etching"}}, "one_simulated_cycle": {"about": "Cycle 21 of rev-vdW-DF2's simulation at 400 °C, on each nm². Only the largest amounts are given.", "doses": [{"dose": "WOF4", "gases_given_off_less_taken_up": {"WOF4(g)": -29, "WO2F2(g)": 14, "WF6(g)": 14, "N2(g)": 0.056, "WF5(g)": 0.034}, "left_after_its_purge": {"O*": 13, "N*": 7.7, "F*": 0.092}}, {"dose": "NH3", "gases_given_off_less_taken_up": {"H2(g)": 57, "NH3(g)": -38, "N2(g)": 19, "HF(g)": 0.092}, "left_after_its_purge": {"O*": 13, "N*": 8.2}}, {"dose": "H2", "gases_given_off_less_taken_up": {"N2(g)": 0.2}, "left_after_its_purge": {"O*": 13, "N*": 7.8}}]}, "simulated_window_up_to_400_°C": {"rev-vdW-DF2": "none", "r²SCAN+rVV10": "none", "optB88-vdW": "none", "RPBE": "none", "agreement": "No functional has one.", "rev-vdW-DF2, if every adsorbate crowds every other": "none", "rev-vdW-DF2, if a metal atom can join or leave the film with one halogen, as at a kink": "none"}}